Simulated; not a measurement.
{"formula": "La4BiSe3", "space_group": "Pmmm", "property": "electric field gradients and quadrupole couplings", "method": {"name": "r²SCAN+rVV10", "program": "dft", "known_error": "In our tests on 74 crystals, 83 quadrupole couplings of various elements lay typically 10% from the measured ones, and within 25% four times in five, though small ones can be far off."}, "notes": ["The gradients are for atoms at rest. Vzz is the tensor's principal value of largest size. A coupling is the size of eQVzz/h, for the isotope's tabulated quadrupole moment Q (Stone, IAEA, INDC(NDS)-0833, 2021, and for Bi arXiv:2503.19488). A site's number counts its element's sites in the structure's order. The gradients are calculated with harder PAW data than usual, which can change the gradients at elements other than Bi by about a tenth.", "Spin–orbit coupling is left out, which can move the gradients at and beside Bi. In our tests it moved some heavy elements' by next to nothing, and Bi's in Bi₂Se₃ by over half."], "caution": "Some of these results are doubtful; see the notes after them.", "values": {"sites": {"La1": {"Vzz_1e21_V_per_m2": -9.13, "asymmetry": 0.08, "isotope": "139La", "quadrupole_coupling_size_MHz": 45.5, "highest_NQR_line_MHz": 9.74}, "La2": {"Vzz_1e21_V_per_m2": 1.63, "asymmetry": 0.68, "isotope": "139La", "quadrupole_coupling_size_MHz": 8.13, "highest_NQR_line_MHz": 1.66}, "La3": {"Vzz_1e21_V_per_m2": 4.59, "asymmetry": 0.17, "isotope": "139La", "quadrupole_coupling_size_MHz": 22.9, "highest_NQR_line_MHz": 4.89}, "Bi": {"Vzz_1e21_V_per_m2": -5.12, "asymmetry": 0.0, "Vzz_axis": "along b (towards a neighbouring La)", "isotope": "209Bi", "quadrupole_coupling_size_MHz": 52.3, "highest_NQR_line_MHz": 8.71}, "Se1": {"Vzz_1e21_V_per_m2": 3.36, "asymmetry": 0.42}, "Se2": {"Vzz_1e21_V_per_m2": -0.41, "asymmetry": 0.03}}}, "structure": {"cell": {"a": 4.399, "b": 6.237, "c": 8.813}, "sites": [["La", "1a", 0, 0, 0], ["La", "1c", 0, 0, 0.5], ["La", "2t", 0.5, 0.5, 0.2661], ["Bi", "1e", 0, 0.5, 0], ["Se", "1g", 0, 0.5, 0.5], ["Se", "2s", 0.5, 0, 0.2515]], "relaxed_in": "r²SCAN+rVV10", "starting_structure": "a calculated one from the Alexandria database"}, "ground_state": {"method": "r²SCAN+rVV10", "program": "dft", "energy_above_hull_meV_per_atom": 36, "magnetic_order": "none"}, "notes_on_the_results": {"notes": ["At Bi, a coarser mesh of k-points changes the gradient by 7%.", "By Löwdin's projections, Bi's p orbital along the axis of Vzz holds 1.27 electrons, and the two across it 1.27 each on average. These counts move charge from anions to cations, so they compare only between sites with like neighbours, and to about 0.03 electron. In our tests an imbalance of under 0.2 electron followed the gradient poorly.", "At La1, La2, La3, Se1 and Se2, a coarser mesh of k-points may change the gradient by up to a quarter, or by 0.04 × 10²¹ V/m² where it is small."]}, "run_times": {"this_property": ["r²SCAN+rVV10 single point with electric field gradients, 2 runs (8 atoms, 800 eV cutoff): 49 s (770 k-points) and 74 s (1,638 k-points) on 16 vCPUs (AMD EPYC).", "r²SCAN+rVV10 single point (8 atoms, 360 k-points): 43 s on 4 vCPUs (AMD EPYC).", "Together these used 36 vCPU-minutes."]}}